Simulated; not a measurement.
{"formula": "Pd14AgBi", "space_group": "P4/mmm", "property": "optical response and colour of a metal", "method": {"name": "r²SCAN", "program": "dft", "known_error": "In our tests on 21 metals, its reflectance near 633 nm missed the measured one by 4 percentage points in the median, but by 19 to 28 in copper, TiN and AuAl₂, and in an earlier test by 38 in VN."}, "notes": ["The spectrum is that of independent particles, without local fields or spin–orbit coupling. The free electrons' damping isn't calculated, but taken as 0.1 eV. The transitions between bands are smeared by 0.1 eV, and their lifetimes, which would smooth peaks and dips, are left out.", "A reflectance is a flat surface's at normal incidence, and the colour is that of its mirror reflection in daylight. They and ε are means over polarisations. The film is free-standing and has that mean ε, and the sunlight is AM1.5G. The sphere is far smaller than the wavelength, and a value for a range is a mean over photon energy.", "The lowest plasmon is taken as the first energy at which ε₁ rises through zero with an ε₂ under 2, or under 5 if that zero is sharp."], "structure": {"cell": {"a": 5.609, "c": 7.916}, "sites": [["Pd", "1a", 0, 0, 0], ["Pd", "1c", 0.5, 0.5, 0], ["Pd", "2e", 0, 0.5, 0.5], ["Pd", "2f", 0, 0.5, 0], ["Pd", "8r", 0.2485, 0.2485, 0.2447], ["Ag", "1b", 0, 0, 0.5], ["Bi", "1d", 0.5, 0.5, 0.5]], "relaxed_in": "r²SCAN", "starting_structure": "a calculated one from the Alexandria database"}, "values": {"unscreened_plasma_energy_of_free_electrons_eV": 3.59, "least_unscreened_plasma_energy_over_polarisations_eV": 3.28, "polarisation_of_plasmon_and_onset": "across c", "lowest_plasmon_eV": null, "interband_onset_eV": null, "reflectance_percent": {"450 nm": 62, "550 nm": 65, "633 nm": 68, "650 nm": 68}, "permittivity_at_633_nm": {"ε1": -12, "ε2": 20}, "interband_ε2": {"0.5 eV": 136, "0.75 eV": 76, "1 eV": 50, "1.25 eV": 39, "1.5 eV": 31, "2 eV": 19, "3 eV": 10, "5 eV": 5.5}, "plasmonic_quality_−ε1/ε2_at_633_nm": 0.63, "colour_CIELAB": {"L*": 85, "a*": 1, "b*": 3, "C*": 3}, "sunlight_absorbed_by_an_opaque_piece_percent": 30, "daylight_through_a_10_nm_film_percent": 23, "width_of_hyperbolic_range_eV": 0.0, "absorption_of_a_small_sphere_in_water_um2_per_um3": {"400 to 700 nm": 17, "700 to 1350 nm": 3.4}, "mean_interband_ε2_from_800_to_2500_nm": 60}, "ground_state": {"method": "r²SCAN", "program": "dft", "energy_above_hull_meV_per_atom": 9, "magnetic_order": "none"}, "notes_on_the_results": {"notes": ["The free electrons' plasma energy is 3.59 eV (3.7 across c and 3.3 along c). The plasmon is given for light polarised across c, where the crystal conducts best. That polarisation's ε₁ first rises through zero at 7.51 eV, but with an ε₂ of 2.4 that is too damped to count as a plasmon. With such a loss a zero counts only if its width is under a fifth of its energy, and this one's width is 5.60 eV. That polarisation has no plasmon up to 24 eV.", "For light polarised across c, the ε₂ of the transitions between bands is already over 1 at 0.3 eV, the lowest energy that is looked at, so no onset is given.", "The absorption of a small sphere of it in water has no strong, clear peak between 0.5 and 5 eV, but rises to 92 μm² per μm³ by 5 eV. The sphere's plasmon needs ε₁ near −3.5 and a small ε₂.", "From 7.42 eV to 7.51 eV, ε₁ is negative for one polarisation and positive for another. But to count as hyperbolic it has to be larger in size than ε₂ in both, and no such range is 0.05 eV wide. Within that stretch it comes nearest at 7.47 eV, where ε is −0.03 + 2.4i across c and 0.03 + 2.3i along c."]}, "run_times": {"this_property": ["r²SCAN single point with independent-particle optics (16 atoms, 256 k-points, 291 bands, k·p interpolation between the k-points): 4.0 min on 4 vCPUs (AMD EPYC)."]}}